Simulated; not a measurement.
{"formula": "C15H9ClO", "space_group": "P2_1", "property": "relaxed structure and formation energy", "method": {"name": "r²SCAN+rVV10", "program": "dft", "known_error": "On molecular and organic crystals with hydrogen in our tests, none with a Hubbard U, it put 14 formation energies 0.1 eV per atom below their measured enthalpies, and made volumes 5% too small, on average. Its competing phases and elements may have used any of our builds. Put on one zero, their energies agreed within 0.13 meV per atom in nine of ten, but about one magnetic run in fifty ended in another state."}, "notes": ["The hull is built from a list of measured and predicted phases of these elements, in the same method. Most of those were relaxed by a learned potential and then loosely by DFT, which in a few left the potential's cell as it was.", "The formation energy leaves out zero-point energy, which matters with so much hydrogen.", "The cohesive energy is relative to free atoms, and not to free molecules.", "An organic compound can lie far above the hull and still keep, since its bonds change only over high barriers.", "The groups are judged by their atoms' distances, and leave out bonds to metals.", "A label such as C1 counts that element's sites, in the structure's order.", "The formation energy is relative to graphite, H₂ molecules, O₂ molecules and Cl₂ molecules.", "Our list of phases has no other structure of this formula, so none was compared."], "caution": "Some of these results are doubtful; see the notes after them.", "values": {"formation_energy_eV_per_atom": -0.031, "energy_above_hull_meV_per_atom": 230, "cohesive_energy_eV_per_atom": 5.45, "band_gap_eV": 1.77, "gap_is_direct": true, "least_direct_gap_eV": 1.77, "density_g_per_cm3": 1.52, "volume_Å3_per_atom": 10.09, "magnetic_order": "none", "covalent_groups_of_non_metals_per_formula_unit": {"C15H9ClO": 1}, "dimensions_of_bonding": 0, "is_polar": true, "nearest_neighbours_Å": {"C–H": 1.08, "C–O": 1.22, "C–C": 1.36, "C–Cl": 1.74}, "neighbours": {"C1, C2, C6 and C9": "3 C at 1.36 to 1.49 Å", "C3, C4, C5, C7, C8, C10, C11, C12 and C15": "1 H at 1.08 Å and 2 C at 1.36 to 1.47 Å (C–C–C 110 to 121°)", "C13": "1 O at 1.22 Å and 2 C at 1.47 and 1.49 Å", "C14": "2 C at 1.39 Å (122° apart) and 1 Cl at 1.74 Å", "H1, H2, H3, H4, H5, H6, H7, H8 and H9": "1 C at 1.08 Å", "O": "1 C at 1.22 Å", "Cl": "1 C at 1.74 Å"}, "lowest_mixture_of_other_formulas": [{"formula": "C", "share_of_atoms": 0.519}, {"formula": "CH4", "space_group": "I-43m", "share_of_atoms": 0.288, "formation_energy_eV_per_atom": -0.258, "structure_is_from": "the Materials Project"}, {"formula": "(H3O)Cl", "space_group": "R3m", "share_of_atoms": 0.192, "formation_energy_eV_per_atom": -0.969, "structure_is_from": "the Materials Project"}], "energy_above_that_mixture_meV_per_atom": 230}, "structure": {"cell": {"a": 3.763, "b": 10.383, "c": 13.434, "beta": 90.79}, "sites": [["C", "2a", 0.0373, 0, 0.2967], ["C", "2a", 0.0496, 0.1418, 0.3139], ["C", "2a", 0.0587, 0.7226, 0.8585], ["C", "2a", 0.0656, 0.733, 0.3116], ["C", "2a", 0.082, 0.2914, 0.772], ["C", "2a", 0.0775, 0.7397, 0.7553], ["C", "2a", 0.1002, 0.4262, 0.7804], ["C", "2a", 0.1767, 0.8174, 0.9238], ["C", "2a", 0.1868, 0.9398, 0.3808], ["C", "2a", 0.1972, 0.165, 0.4052], ["C", "2a", 0.2032, 0.8081, 0.3897], ["C", "2a", 0.217, 0.8554, 0.7189], ["C", "2a", 0.3012, 0.0425, 0.4522], ["C", "2a", 0.3224, 0.9292, 0.8851], ["C", "2a", 0.3433, 0.9495, 0.7832], ["H", "2a", 0.061, 0.1364, 0.1115], ["H", "2a", 0.0717, 0.6291, 0.3183], ["H", "2a", 0.156, 0.8049, 1.0036], ["H", "2a", 0.1918, 0.2326, 0.8317], ["H", "2a", 0.228, 0.4687, 0.8452], ["H", "2a", 0.2465, 0.2588, 0.4374], ["H", "2a", 0.2377, 0.8716, 0.6395], ["H", "2a", 0.3185, 0.762, 0.4547], ["H", "2a", 0.4593, 0.037, 0.7543], ["O", "2a", 0.4559, 0.0265, 0.5319], ["Cl", "2a", 0.4847, 0.0468, 0.9657]], "relaxed_in": "r²SCAN+rVV10", "before_relaxation": {"source": "a measured one from the Crystallography Open Database", "space_group": "P2_1", "cell": {"a": 3.864, "b": 10.515, "c": 13.701, "beta": 92.69}, "sites": [["C", "2a", 0.0296, 0, 0.2959], ["C", "2a", 0.0478, 0.1408, 0.313], ["C", "2a", 0.0551, 0.7252, 0.8572], ["C", "2a", 0.0648, 0.7376, 0.3062], ["C", "2a", 0.0824, 0.297, 0.7744], ["C", "2a", 0.0836, 0.7389, 0.7556], ["C", "2a", 0.1042, 0.4289, 0.7822], ["C", "2a", 0.1694, 0.8184, 0.9207], ["C", "2a", 0.1815, 0.9388, 0.378], ["C", "2a", 0.1946, 0.1617, 0.4035], ["C", "2a", 0.2009, 0.8093, 0.3851], ["C", "2a", 0.2277, 0.8503, 0.7223], ["C", "2a", 0.2956, 0.0402, 0.4505], ["C", "2a", 0.317, 0.927, 0.8841], ["C", "2a", 0.3485, 0.9445, 0.7858], ["H", "2a", 0.0451, 0.15, 0.1179], ["H", "2a", 0.0746, 0.6474, 0.3086], ["H", "2a", 0.1474, 0.8085, 0.9891], ["H", "2a", 0.1731, 0.2464, 0.8271], ["H", "2a", 0.2067, 0.4685, 0.8388], ["H", "2a", 0.2277, 0.2431, 0.4325], ["H", "2a", 0.2442, 0.8626, 0.654], ["H", "2a", 0.3032, 0.7693, 0.4416], ["H", "2a", 0.451, 0.0197, 0.7618], ["O", "2a", 0.4431, 0.0222, 0.5298], ["Cl", "2a", 0.4686, 0.0448, 0.9646]]}}, "measured": ["Measured at 173 K: a = 3.864 Å, b = 10.515 Å, c = 13.701 Å and β = 92.69° (Uemura et al., The Journal of organic chemistry, 2018; COD 4033439). The relaxed volume is 5.6% smaller. In the measured cell, the relaxed fractional coordinates put every atom but H within 0.10 Å of its measured place, and every H within 0.24 Å. A measured place of H is often rough, above all where it was found with X-rays, which hardly see H and put it too near the atom that it is bonded to."], "notes_on_the_results": {"notes": ["DFT reaches this structure both by itself and after a learned potential has taken the relaxation's first steps. No distortion of lower symmetry was looked for, except any that an order of spins or orbitals brings, so the crystal may be unstable against one.", "Its volume ends 6% smaller than in the measured structure from which it began. The calculation leaves out thermal and zero-point expansion.", "The strongest bonds, judged by their lengths, form separate C₁₅H₉OCl groups, and the shortest contact between those is H–H at 2.17 Å. Between atoms other than H it is C–O at 3.21 Å.", "No moments survive from a start with parallel spins.", "The band gap is direct, at the zone-boundary point k = (0, 0, 0.5). The valence bands are as high at Γ, to within 0.01 eV. Here k is in the reciprocal axes of the conventional cell.", "In our tests on crystals of molecules, so narrow a gap in r²SCAN+rVV10 was typically 25 to 40% narrower than HSE06's, which may itself be too narrow."]}, "run_times": {"relaxation_and_ground_state": ["The learned potential PET-MAD, first guess at the structure, which DFT may not use (52 atoms): 21 s on 4 vCPUs (Intel Xeon).", "r²SCAN+rVV10 single point, 2 runs (52 atoms, 20 k-points, spin-polarised): 18 to 20 s each on 16 vCPUs (AMD EPYC).", "r²SCAN+rVV10 relaxation, 4 runs (52 atoms): from 14 s (20 k-points, 2 steps) to 33 s (20 k-points, 12 steps) on 16 vCPUs (AMD EPYC), summing to 93 s.", "r²SCAN+rVV10 single point with band energies, 2 runs (52 atoms, 20 k-points): 13 s (bands at 10 k-points) and 24 s (bands at 52 k-points) on 16 vCPUs (AMD EPYC).", "Together these used 46 vCPU-minutes."]}}